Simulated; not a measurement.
{"material": "amorphous SiO₂/largely crystalline HfO₂ with an oxide layer of 75% U and 25% Yb", "family": "dipole layers between amorphous silica and largely crystalline hafnia", "design": {"dopant": "U", "codopant": "Yb", "share": 25}, "added_cations_1e14_per_cm2": {"U": 5.44, "Yb": 1.81}, "method": "Learned potentials made this structure. NEP89 quenched the two films, and PET-MAD relaxed them, and then, with every mass set to 25 u, melted the middle of the stack at 5000 K, held it at 3200 K for 4.5 ps, cooled it to 1400 K in 9 ps and then to 100 K, and relaxed it. r²SCAN in VASP at 420 eV (PAW, Γ point, dipole correction) then relaxed it for up to 12 steps, towards 0.12 eV/Å. Atoms tagged 0 stayed where the potentials put them, and those tagged 2 moved as one body. A threshold shift is the vacuum step of a blank, which is the same stack with a layer of HfO₂, less this stack's. The learned potential is poor for open 4f shells, so it melted Lu in place of Yb, and only the DFT relaxation tells the two apart. There Yb is trivalent, with its 4f electrons held in the core, so their levels are left out of the gap. Our DFT code has no PAW file of Eu, Gd or Yb with 4f in the core, so VASP calculated these cells. The undoped ones are our DFT code's.", "check_against_measurements": "This method missed its check: for six elements, differences between mean shifts were 0.32 V off, where 0.25 was allowed and predicting no change gives 0.44. That supports a large change's direction, and not its size. The other quantities are unchecked. No measured shift was compared for U. No measured shift was compared for Yb.", "limits": "There is no silicon channel, gate metal or fixed charge, and the layer was put at the interface by hand. The potentials have no explicit long-range electrostatics. PET-MAD's energies favour large dipoles more than r²SCAN's do, so it probably exaggerates differences between layers. The slab's free faces can set its gap. The melt's height is fixed by an assumed volume for each oxide, which the added thickness mostly repeats.", "note": "This is one small glass. Its step scatters from glass to glass by 0.6 to 1.2 V, depending on the layer, so only the mean of many is a prediction. A state's shares are of its weight inside VASP's PAW spheres, and another division would give other shares.", "zero_of_the_shifts": "The blank only adds HfO₂ to HfO₂, which should shift nothing, yet its vacuum step lies 0.26 ± 0.05 V from that of the stack with no layer, for an unknown cause. So the zero of these shifts is unsure by about that much, and those from the blank were mostly more negative than the measured ones. This layer's mean shift is negative from the blank and positive from the stack with no layer, so the calculation doesn't show which way it moves a threshold.", "threshold_shift_of_all_cells_V": {"mean": -0.079, "standard_error": 0.065, "cells": 127, "mean_from_the_stack_with_no_layer": 0.186}, "r2SCAN": {"vacuum_step_hafnia_less_silica_eV": -0.795, "slab_gap_eV": 1.211, "highest_filled_state_shares": {"O": 0.91, "Si": 0.0, "Hf": 0.09, "U": 0.0, "Yb": 0.0}, "lowest_empty_state_shares": {"O": 0.03, "Si": 0.0, "Hf": 0.0, "U": 0.97, "Yb": 0.0}, "threshold_shift_V": -1.204, "largest_force_left_eV_per_angstrom": 0.607, "dopants": {"U": {"effective_coordination_number": 4.47, "oxygen_bond_angstrom": 2.015, "share_of_its_oxygens_on_Si": 0.04, "share_of_its_oxygens_on_Hf": 0.58}, "Yb": {"effective_coordination_number": 5.29, "oxygen_bond_angstrom": 2.19, "share_of_its_oxygens_on_Si": 0.09, "share_of_its_oxygens_on_Hf": 0.55}}, "Si_O_Si_bridges": 47, "oxygens_on_one_Si": 2, "O_O_bonds": 0}, "HSE06_on_that_structure": {"slab_gap_eV": 2.616}, "structure_from_the_learned_potentials": {"cell_angstrom": [10.5, 10.5, 30.0], "elements": "O O O O Si O O Si O O O Si O O Si O O Si O O O O O O O O O O Si O Si O Si O O Si O Si O O O O Si O Si O O Si O O Si Si Si O O Si O O O O O Si Si O Si Si O Si Si Si O O O O O O O O O O O Hf Hf O Hf Hf O O O O O O O O O O O O O Hf O Hf O Hf O O O Hf O O O O Hf O O O O O Hf O Hf O Hf Hf Hf Hf Hf Hf Hf Hf O O O Hf Hf O O Hf O O O Hf O Hf O O U U O O O U O O O O O U U Yb O Yb U O O O O O O O O O O", "tags": "10111101010011110011001101001001100010001001010101010111000000010100100111211111222121211122212122222212121112221111221211211111212212222222111211111111111111111111111111111", "positions_angstrom": [[1.192, 1.849, 9.828], [8.316, 8.392, 5.279], [7.254, 3.276, 14.553], [5.482, 6.767, 15.862], [1.168, 1.669, 11.457], [8.877, 4.711, 12.174], [6.318, 6.711, 5.101], [4.094, 2.319, 11.43], [1.421, 1.264, 5.354], [6.508, 0.624, 10.087], [6.534, 1.057, 5.779], [5.37, 5.598, 5.792], [4.605, 9.329, 10.146], [4.515, 5.116, 9.321], [8.964, 7.636, 10.596], [10.478, 2.623, 11.982], [9.181, 1.003, 5.421], [1.27, 0.757, 8.651], [7.543, 0.156, 12.519], [7.848, 2.461, 11.359], [0.269, 9.429, 5.555], [5.67, 9.144, 5.587], [8.084, 7.24, 11.884], [3.266, 7.406, 8.989], [2.613, 5.385, 7.395], [6.438, 5.229, 11.334], [7.86, 4.992, 7.957], [8.038, 2.604, 7.137], [4.884, 5.275, 10.889], [3.978, 0.631, 5.555], [2.709, 4.539, 6.011], [9.219, 6.304, 9.736], [3.698, 8.018, 10.445], [3.137, 3.019, 6.308], [5.168, 0.045, 7.853], [8.206, 8.943, 8.179], [1.248, 9.801, 9.352], [0.126, 0.5, 5.938], [1.202, 4.577, 5.419], [2.591, 0.856, 7.724], [4.184, 3.936, 11.48], [9.595, 8.329, 7.601], [6.825, 8.054, 5.862], [7.854, 7.478, 17.55], [2.78, 1.459, 6.224], [4.131, 1.5, 9.993], [8.992, 4.563, 5.617], [7.633, 5.739, 12.319], [10.44, 6.802, 5.627], [7.004, 2.503, 17.607], [10.389, 5.257, 6.1], [1.079, 9.298, 10.883], [3.793, 6.082, 8.236], [10.342, 8.314, 11.026], [9.471, 3.71, 9.788], [6.861, 1.21, 11.566], [3.939, 5.173, 5.123], [8.042, 10.459, 7.614], [7.034, 8.044, 7.491], [0.086, 0.824, 7.55], [4.993, 6.322, 7.193], [9.786, 8.22, 5.985], [7.77, 4.099, 6.607], [8.151, 8.769, 9.76], [9.235, 4.966, 8.826], [5.066, 0.239, 9.465], [6.305, 4.276, 5.949], [5.329, 0.082, 6.23], [9.171, 3.359, 11.349], [7.97, 1.132, 6.502], [10.423, 5.112, 7.734], [2.42, 8.507, 11.299], [7.34, 9.302, 19.673], [1.96, 9.284, 19.52], [5.694, 6.979, 24.845], [2.875, 8.621, 14.809], [10.077, 10.432, 21.253], [3.534, 2.136, 18.666], [4.466, 10.205, 21.19], [3.286, 6.769, 17.335], [8.457, 1.727, 23.083], [1.737, 8.724, 24.472], [4.323, 10.476, 23.372], [1.614, 5.328, 18.909], [9.571, 3.477, 23.372], [0.826, 5.558, 16.964], [5.735, 5.222, 22.889], [9.61, 3.617, 21.268], [4.492, 5.228, 19.223], [10.416, 3.697, 17.553], [8.136, 6.973, 24.898], [2.885, 10.475, 24.896], [3.208, 5.226, 23.084], [0.46, 7.175, 13.29], [0.444, 6.977, 24.844], [1.353, 3.286, 20.351], [5.694, 3.475, 24.847], [0.487, 8.723, 22.887], [2.885, 3.475, 24.9], [1.736, 5.225, 24.471], [8.136, 10.474, 24.896], [6.989, 8.724, 24.473], [10.028, 8.663, 19.181], [1.737, 1.723, 24.472], [1.769, 6.872, 20.841], [0.485, 5.226, 22.885], [5.503, 9.878, 17.295], [0.644, 8.624, 20.855], [4.509, 8.399, 19.184], [3.208, 1.726, 23.083], [8.459, 8.724, 23.083], [8.456, 5.226, 23.082], [3.268, 6.783, 19.421], [8.804, 1.925, 19.329], [5.882, 1.079, 19.269], [9.429, 5.557, 19.144], [8.136, 3.476, 24.899], [5.735, 1.717, 22.89], [5.707, 8.662, 20.775], [0.484, 1.716, 22.888], [5.759, 5.26, 20.86], [5.594, 9.129, 14.531], [6.988, 1.723, 24.474], [8.48, 7.401, 19.441], [8.513, 3.791, 18.356], [0.398, 5.227, 20.651], [10.379, 1.82, 20.622], [0.69, 9.7, 17.79], [4.322, 3.476, 23.376], [5.29, 3.132, 18.919], [2.885, 6.975, 24.897], [5.736, 8.723, 22.889], [4.833, 3.489, 21.051], [9.573, 10.476, 23.37], [6.988, 5.225, 24.474], [3.208, 8.725, 23.082], [0.445, 3.477, 24.841], [4.323, 6.977, 23.373], [5.695, 10.476, 24.845], [0.444, 10.475, 24.844], [0.763, 7.714, 17.075], [1.758, 3.021, 18.414], [9.773, 6.013, 15.751], [9.573, 6.976, 23.37], [2.345, 4.094, 16.746], [2.631, 2.006, 12.073], [4.243, 9.234, 15.966], [5.867, 2.454, 15.297], [1.89, 6.093, 15.287], [7.223, 5.858, 13.866], [7.653, 4.855, 16.857], [0.568, 7.945, 14.892], [0.85, 0.111, 11.816], [5.416, 1.759, 12.247], [7.145, 0.794, 15.757], [4.483, 4.211, 14.568], [0.875, 1.191, 18.788], [3.902, 5.394, 15.99], [7.444, 0.471, 18.226], [7.523, 9.842, 14.354], [6.993, 6.935, 20.679], [3.737, 0.001, 19.169], [7.72, 6.509, 15.774], [2.72, 9.978, 17.203], [6.977, 4.239, 19.616], [9.098, 10.398, 17.488], [5.025, 3.844, 16.998], [9.751, 7.034, 21.218], [8.643, 8.169, 14.889], [4.369, 6.786, 11.286], [4.482, 6.929, 21.248], [0.415, 9.731, 15.66], [4.442, 1.317, 15.572]]}, "structure_after_r2SCAN": {"cell_angstrom": [10.5, 10.5, 30.0], "elements": "O O O O Si O O Si O O O Si O O Si O O Si O O O O O O O O O O Si O Si O Si O O Si O Si O O O O Si O Si O O Si O O Si Si Si O O Si O O O O O Si Si O Si Si O Si Si Si O O O O O O O O O O O Hf Hf O Hf Hf O O O O O O O O O O O O O Hf O Hf O Hf O O O Hf O O O O Hf O O O O O Hf O Hf O Hf Hf Hf Hf Hf Hf Hf Hf O O O Hf Hf O O Hf O O O Hf O Hf O O U U O O O U O O O O O U U Yb O Yb U O O O O O O O O O O", "tags": "10111101010011110011001101001001100010001001010101010111000000010100100111211111222121211122212122222212121112221111221211211111212212222222111211111111111111111111111111111", "positions_angstrom": [[1.246, 1.865, 9.814], [8.316, 8.392, 5.279], [7.154, 2.475, 14.7], [5.38, 5.575, 15.926], [1.247, 1.686, 11.444], [8.852, 4.602, 12.135], [6.318, 6.711, 5.101], [4.182, 2.316, 11.461], [1.421, 1.264, 5.354], [6.539, 0.528, 10.136], [6.534, 1.057, 5.779], [5.37, 5.598, 5.792], [4.564, 9.348, 10.164], [4.457, 5.07, 9.296], [8.959, 7.616, 10.646], [10.563, 2.645, 11.958], [9.181, 1.003, 5.421], [1.27, 0.757, 8.651], [7.275, -0.125, 12.673], [8.007, 2.176, 11.48], [0.269, 9.429, 5.555], [5.67, 9.144, 5.587], [8.062, 7.176, 11.96], [3.284, 7.413, 8.976], [2.613, 5.385, 7.395], [6.534, 5.236, 11.034], [7.86, 4.992, 7.957], [8.038, 2.604, 7.137], [4.928, 5.264, 10.819], [3.978, 0.631, 5.555], [2.709, 4.539, 6.011], [9.262, 6.284, 9.79], [3.695, 8.007, 10.44], [3.137, 3.019, 6.308], [5.168, 0.045, 7.853], [8.206, 8.943, 8.179], [1.217, 9.802, 9.374], [0.126, 0.5, 5.938], [1.202, 4.577, 5.419], [2.591, 0.856, 7.724], [4.33, 3.93, 11.514], [9.595, 8.329, 7.601], [6.825, 8.054, 5.862], [7.721, 6.352, 17.541], [2.78, 1.459, 6.224], [4.222, 1.531, 10.005], [8.992, 4.563, 5.617], [7.59, 5.597, 12.226], [10.44, 6.802, 5.627], [6.894, 1.342, 17.499], [10.389, 5.257, 6.1], [1.074, 9.293, 10.913], [3.793, 6.082, 8.236], [10.271, 8.389, 11.145], [9.407, 3.67, 9.766], [6.88, 1.03, 11.653], [3.939, 5.173, 5.123], [8.042, 10.459, 7.614], [7.034, 8.044, 7.491], [0.086, 0.824, 7.55], [4.993, 6.322, 7.193], [9.786, 8.22, 5.985], [7.77, 4.099, 6.607], [8.142, 8.714, 9.764], [9.235, 4.966, 8.826], [5.092, 0.23, 9.47], [6.305, 4.276, 5.949], [5.329, 0.082, 6.23], [9.197, 3.252, 11.329], [7.97, 1.132, 6.502], [10.423, 5.112, 7.734], [2.387, 8.429, 11.283], [7.211, 8.155, 19.609], [1.862, 8.189, 19.482], [5.579, 5.768, 24.757], [2.83, 7.487, 14.766], [9.961, 9.225, 21.168], [3.409, 0.978, 18.588], [4.389, 8.998, 21.112], [3.067, 5.476, 17.276], [8.341, 0.516, 22.995], [1.621, 7.513, 24.383], [4.208, 9.265, 23.284], [1.489, 4.075, 18.853], [9.455, 2.267, 23.284], [0.702, 4.331, 16.909], [5.62, 4.011, 22.801], [9.48, 2.427, 21.179], [4.411, 4.052, 19.143], [10.286, 2.514, 17.49], [8.021, 5.763, 24.809], [2.769, 9.264, 24.808], [3.092, 4.015, 22.996], [0.363, 6.669, 13.163], [0.328, 5.766, 24.755], [1.218, 2.074, 20.302], [5.579, 2.264, 24.759], [0.371, 7.513, 22.798], [2.769, 2.264, 24.811], [1.621, 4.014, 24.383], [8.02, 9.264, 24.808], [6.873, 7.513, 24.385], [9.96, 7.463, 19.098], [1.622, 0.512, 24.384], [1.654, 5.68, 20.729], [0.37, 4.015, 22.797], [5.367, 8.869, 17.327], [0.562, 7.441, 20.773], [4.39, 7.185, 19.101], [3.092, 0.516, 22.995], [8.343, 7.514, 22.994], [8.341, 4.015, 22.993], [3.177, 5.583, 19.363], [8.67, 0.751, 19.255], [5.784, 0.0, 19.282], [9.326, 4.394, 19.068], [8.02, 2.266, 24.811], [5.619, 0.506, 22.801], [5.592, 7.446, 20.7], [0.369, 0.505, 22.799], [5.66, 4.074, 20.795], [5.608, 8.044, 14.516], [6.872, 0.512, 24.385], [8.385, 6.251, 19.394], [8.393, 2.644, 18.317], [0.276, 4.028, 20.585], [10.248, 0.624, 20.566], [0.571, 8.624, 17.762], [4.206, 2.266, 23.288], [5.149, 1.979, 18.86], [2.769, 5.764, 24.809], [5.62, 7.512, 22.801], [4.7, 2.316, 20.946], [9.458, 9.265, 23.282], [6.872, 4.014, 24.386], [3.092, 7.514, 22.994], [0.329, 2.266, 24.753], [4.207, 5.766, 23.284], [5.579, 9.265, 24.757], [0.328, 9.265, 24.755], [0.675, 6.549, 16.995], [1.627, 1.847, 18.365], [9.647, 4.866, 15.671], [9.458, 5.765, 23.282], [2.208, 2.897, 16.678], [2.7, 2.037, 12.057], [4.188, 8.205, 15.876], [5.831, 1.326, 15.16], [1.709, 4.887, 15.18], [6.938, 5.422, 13.683], [7.568, 3.802, 16.891], [0.501, 6.816, 14.97], [0.939, 0.135, 11.819], [5.458, 1.672, 12.285], [7.098, -0.348, 15.569], [4.344, 3.049, 14.479], [0.728, 0.02, 18.71], [3.773, 4.202, 15.91], [7.308, -0.657, 18.182], [7.539, 8.794, 14.047], [6.88, 5.746, 20.587], [3.69, -1.174, 19.101], [7.595, 5.42, 15.744], [2.688, 8.813, 17.131], [6.86, 3.036, 19.562], [8.964, 9.223, 17.507], [4.893, 2.658, 16.877], [9.646, 5.846, 21.142], [8.546, 7.133, 15.032], [4.429, 6.776, 11.242], [4.369, 5.721, 21.17], [0.377, 8.699, 15.726], [4.414, 0.108, 15.328]]}, "run_times": ["melt and quench of 2 cells with the learned potential PET-MAD, 64 runs (173 atoms): 2,969 to 5,810 s each on 4 vCPUs (AMD EPYC, Intel Xeon).", "r²SCAN relaxation in VASP, 127 runs (173 atoms): 1,730 to 6,597 s each on 16 vCPUs (AMD EPYC, Intel Xeon).", "HSE06 single point in VASP, 4 runs (173 atoms): 1,782 to 3,195 s each on 16 vCPUs (AMD EPYC, Intel Xeon).", "r²SCAN relaxation in VASP, with no result as it passed its time limit: 24,004 s on 16 vCPUs (Intel Xeon)."]}